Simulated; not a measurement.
{"material": "Lu on c-BN(001)", "family": "contacts to nitride semiconductors", "design": {"semiconductor": "c-BN", "face": "(001)", "contact": "Lu"}, "name": "Lu on c-BN(001)", "semiconductor": "c-BN", "semiconductor_face": "(001)", "contact": "Lu", "contact_structure": "hcp", "contact_space_group": "P6_3/mmc", "spin": "none, so any magnetic order is left out", "terminating_element": null, "segregated_element": null, "method": "Periodic cells of alternating semiconductor and contact, each with two interfaces and its own orientation of the contact, which takes the strain. The learned potential PET-MAD chose each cell's endings and arrangement. Our DFT code then relaxed all but the semiconductor's middle in r²SCAN (PAW, 480 eV). That build's own runs of the bulk crystals set its energies and levels against tables of the crystals' lattices, energies of formation and HSE06 band edges. Those tables and the comparison with measurements were made beforehand, with older builds of our DFT code. A barrier joins r²SCAN's Fermi level to the bulk's HSE06 band edges through the electrostatic potential in that middle, with spin–orbit coupling in the valence edge. It and the interface energy are means of the cell's two interfaces. The interface energy is against the bulk semiconductor and the strained contact, whose strain energy is the learned potential's, at the chemical potentials given, which are in the middle of any range that is left free, and against the pure element for any added atoms. That with no reservoir has each cell at the potentials that favour it least, of those that the two crystals allow. A relaxation has settled once its forces are under 0.12 eV/Å and the next step promises under 0.03 eV, or once they are under 0.35 eV/Å and two steps have gained under 0.03 eV.", "check_against_measurements": {"summary": "This method failed its comparison with measurements on such contacts. Against published electron barriers of 13 contacts on GaN and AlN, it was 1.16 eV off (root mean square), though studies of n-type and p-type layers differ by more than that among themselves. Within one study, the difference between two contacts was 1.00 eV off, which is worse than the 0.42 eV of predicting none. AlGaN₂, BN, most compounds and interface energies are unchecked. That comparison came before the search was made to favour stoichiometric faces, and a rerun of most of its cases was still worse than predicting none. The calculated gaps of GaN and AlN are 3.15 and 5.61 eV, against a measured 3.43 (Liu et al., MRS Proceedings) and 6.02 (Physical Review B 82, 075208, 2010). So these values are this method's, and aren't known to be a real contact's.", "properties": {}}, "notes": ["the 4f electrons of Lu are held in the core, as for a trivalent atom", "every interface is clean and at 0 K; the search lets the outer 3 to 4 Å of each crystal mix, which for a reactive metal can take up most or all of the contact, as that may be only 11 Å thick", "the search is short and can miss the lowest arrangement, and the barriers have no image lowering or band bending", "the k-mesh is shifted to leave out the zone's centre, so states at a band's very edge aren't sampled; a negative barrier means that the Fermi level lies in the band, and its size is rough", "VASP supplied the band edges' small steps from the k-mesh to the true extrema, and the spin–orbit shift", "in choosing the cells, any more or less N than a stoichiometric face has was priced at whichever end of the semiconductor's range of chemical potentials favours it least"], "caution": "Some of these results are doubtful; see the notes after them.", "electron_barrier_eV": 3.46, "hole_barrier_eV": 2.32, "hse06_band_gap_eV": 5.78, "interface_energy_J_per_m2": 0.76, "interface_energy_with_no_reservoir_J_per_m2": 1.98, "values_are": "means over the cells", "cells_without_a_result": 0, "barrier_standard_error_eV": 0.27, "barrier_standard_error_is": "from the 0.27 eV by which such a contact's cells usually scatter", "chemical_potentials_against_the_elements_eV": {"B": -1.32, "N": -1.32, "Lu": 0.0}, "cells": [{"contact_face": "(10-10)", "contact_strains_percent": [-3.2, -6.6], "area_angstrom2": 52.2, "formula": "B70Lu30N76", "electron_barrier_eV": 3.46, "hole_barrier_eV": 2.32, "interface_energy_J_per_m2": 0.76, "rough_electron_barriers_at_the_semiconductors_upper_and_lower_faces_from_the_field_in_its_middle_eV": [3.54, 3.37], "k_mesh": [6, 4, 1], "largest_force_eV_per_angstrom": 0.242, "relaxation_settled": true, "thickest_mixed_layer_angstrom": 1.9, "contact_atoms": 30, "contact_atoms_over_3.6_angstrom_from_the_semiconductors": 17, "structure_from_the_learned_potential": {"lattice_angstrom": [[5.11, 0.0, 0.0], [0.0, 10.22, 0.0], [-0.62, -2.207, 31.498]], "species": ["Lu", "Lu", "Lu", "Lu", "Lu", "Lu", "Lu", "Lu", "N", "N", "Lu", "N", "N", "N", "N", "B", "B", "B", "B", "B", "B", "B", "N", "N", "N", "N", "N", "N", "N", "N", "B", "B", "B", "B", "B", "B", "B", "B", "N", "N", "N", "N", "N", "N", "N", "N", "B", "B", "B", "B", "B", "B", "B", "B", "N", "N", "N", "N", "N", "N", "N", "N", "B", "B", "B", "B", "B", "B", "B", "B", "N", "N", "N", "N", "N", "N", "N", "N", "B", "B", "B", "B", "B", "B", "B", "B", "N", "N", "N", "N", "N", "N", "N", "N", "B", "B", "B", "B", "B", "B", "B", "B", "N", "N", "N", "N", "N", "N", "N", "N", "B", "B", "B", "B", "B", "B", "B", "B", "N", "N", "N", "N", "N", "N", "N", "N", "B", "B", "B", "B", "B", "B", "B", "B", "N", "N", "N", "N", "N", "N", "N", "N", "B", "B", "B", "B", "B", "B", "B", "Lu", "N", "N", "N", "N", "N", "Lu", "Lu", "N", "Lu", "Lu", "Lu", "Lu", "Lu", "Lu", "Lu", "Lu", "Lu", "Lu", "Lu", "Lu", "Lu", "Lu", "Lu", "Lu", "Lu", "Lu"], "cartesian_positions_angstrom": [[0.024, -0.105, -12.418], [0.017, 6.643, -12.217], [0.026, 3.19, -11.974], [2.565, 3.903, -10.242], [2.566, 7.212, -9.937], [2.57, 0.753, -9.888], [0.009, 9.045, -9.372], [0.073, 5.756, -8.99], [2.33, 5.279, -8.72], [2.679, 2.558, -8.554], [5.101, 2.282, -8.232], [3.875, 7.576, -8.163], [1.236, 7.628, -8.148], [1.25, 0.202, -8.141], [3.874, 0.172, -8.138], [2.875, 5.163, -7.299], [2.559, 7.671, -7.309], [2.563, 0.073, -7.304], [5.102, 7.652, -7.245], [0.003, 0.038, -7.191], [2.584, 2.572, -7.162], [4.67, 5.065, -6.863], [2.556, 8.972, -6.382], [2.55, 3.843, -6.365], [2.58, 6.41, -6.339], [0.0, 8.927, -6.333], [2.558, 1.31, -6.319], [0.023, 6.371, -6.3], [-0.004, 3.843, -6.282], [0.004, 1.22, -6.248], [3.824, 8.946, -5.443], [1.289, 8.948, -5.446], [1.256, 3.841, -5.426], [1.309, 6.371, -5.429], [1.265, 1.277, -5.406], [3.853, 1.278, -5.402], [3.82, 3.805, -5.389], [3.795, 6.422, -5.378], [1.282, 7.666, -4.536], [1.288, 5.11, -4.514], [1.281, 2.559, -4.51], [3.836, 7.678, -4.511], [1.288, 10.209, -4.512], [3.811, 5.118, -4.502], [3.824, 2.552, -4.496], [3.826, 10.209, -4.518], [2.551, 7.669, -3.613], [2.559, -0.005, -3.613], [2.548, 2.55, -3.599], [2.545, 5.113, -3.595], [5.118, 7.67, -3.616], [5.112, -0.002, -3.616], [5.112, 2.553, -3.608], [5.113, 5.116, -3.613], [2.555, 8.942, -2.71], [2.555, 1.278, -2.71], [2.555, 3.832, -2.71], [2.555, 6.387, -2.71], [5.11, 8.942, -2.71], [5.11, 1.278, -2.71], [5.11, 3.832, -2.71], [5.11, 6.387, -2.71], [3.832, 6.387, -1.807], [3.832, 8.942, -1.807], [3.832, 1.278, -1.807], [3.832, 3.832, -1.807], [1.278, 6.387, -1.807], [1.278, 8.942, -1.807], [1.278, 1.278, -1.807], [1.278, 3.832, -1.807], [3.832, 7.665, -0.903], [3.832, 10.22, -0.903], [3.832, 2.555, -0.903], [3.832, 5.11, -0.903], [1.278, 7.665, -0.903], [1.278, 10.22, -0.903], [1.278, 2.555, -0.903], [1.278, 5.11, -0.903], [0.0, 5.11, 0.0], [0.0, 7.665, 0.0], [0.0, 0.0, 0.0], [0.0, 2.555, 0.0], [2.555, 5.11, 0.0], [2.555, 7.665, 0.0], [2.555, 0.0, 0.0], [2.555, 2.555, 0.0], [0.0, 6.387, 0.903], [0.0, 8.942, 0.903], [0.0, 1.278, 0.903], [0.0, 3.832, 0.903], [2.555, 6.387, 0.903], [2.555, 8.942, 0.903], [2.555, 1.278, 0.903], [2.555, 3.832, 0.903], [1.278, 3.832, 1.807], [1.278, 6.387, 1.807], [1.278, 8.942, 1.807], [1.278, 1.278, 1.807], [3.832, 3.832, 1.807], [3.832, 6.387, 1.807], [3.832, 8.942, 1.807], [3.832, 1.278, 1.807], [1.278, 5.11, 2.71], [1.278, 7.665, 2.71], [1.278, 10.22, 2.71], [1.278, 2.555, 2.71], [3.832, 5.11, 2.71], [3.832, 7.665, 2.71], [3.832, 10.22, 2.71], [3.832, 2.555, 2.71], [2.554, 2.547, 3.605], [2.556, 5.104, 3.6], [2.558, 7.676, 3.607], [2.553, -0.002, 3.619], [-0.006, 2.55, 3.599], [0.014, 5.101, 3.587], [0.002, 7.681, 3.6], [-0.006, 0.0, 3.627], [0.018, 6.397, 4.475], [0.009, 3.814, 4.486], [2.567, 6.389, 4.492], [2.559, 3.819, 4.506], [5.105, 8.932, 4.531], [5.094, 1.301, 4.535], [2.553, 8.946, 4.532], [2.534, 1.278, 4.534], [3.876, 6.376, 5.34], [1.279, 6.368, 5.356], [3.864, 3.827, 5.363], [1.264, 3.822, 5.383], [3.815, 8.974, 5.451], [1.286, 8.97, 5.46], [1.248, 1.262, 5.459], [3.805, 1.265, 5.468], [3.893, 5.112, 6.222], [1.271, 5.111, 6.229], [3.865, 7.642, 6.309], [1.165, 10.222, 6.323], [3.812, -0.003, 6.339], [1.321, 7.645, 6.336], [3.806, 2.611, 6.366], [1.265, 2.586, 6.408], [2.625, 7.252, 7.001], [2.607, 4.975, 7.016], [2.563, 3.118, 7.221], [5.023, 10.176, 7.256], [0.009, 5.141, 7.265], [0.004, 7.611, 7.303], [5.056, 2.585, 7.33], [2.348, 0.818, 7.958], [2.666, 6.226, 8.035], [5.107, 8.879, 8.132], [0.109, 6.366, 8.161], [5.057, 3.883, 8.15], [4.981, 1.252, 8.227], [1.74, 4.588, 9.187], [1.68, 7.878, 9.219], [2.407, 9.85, 9.872], [4.364, 2.754, 9.894], [4.601, 9.899, 10.001], [4.218, 6.204, 10.114], [2.063, 9.615, 12.035], [1.903, 2.76, 12.167], [1.851, 6.171, 12.294], [4.52, 7.912, 13.237], [4.544, 1.089, 13.28], [4.458, 4.426, 13.142], [1.961, 7.913, 15.264], [1.974, 1.081, 15.131], [1.937, 4.467, 15.175], [4.518, 9.635, 16.268], [4.511, 2.743, 16.259], [4.507, 6.148, 16.241], [1.962, 9.704, 18.189], [1.955, 2.821, 18.152], [1.955, 6.25, 18.33]]}, "structure_relaxed_in_r2scan": {"lattice_angstrom": [[5.11, 0.0, 0.0], [0.0, 10.22, 0.0], [-0.624, -2.197, 31.767]], "species": ["Lu", "Lu", "Lu", "Lu", "Lu", "Lu", "Lu", "Lu", "N", "N", "Lu", "N", "N", "N", "N", "B", "B", "B", "B", "B", "B", "B", "N", "N", "N", "N", "N", "N", "N", "N", "B", "B", "B", "B", "B", "B", "B", "B", "N", "N", "N", "N", "N", "N", "N", "N", "B", "B", "B", "B", "B", "B", "B", "B", "N", "N", "N", "N", "N", "N", "N", "N", "B", "B", "B", "B", "B", "B", "B", "B", "N", "N", "N", "N", "N", "N", "N", "N", "B", "B", "B", "B", "B", "B", "B", "B", "N", "N", "N", "N", "N", "N", "N", "N", "B", "B", "B", "B", "B", "B", "B", "B", "N", "N", "N", "N", "N", "N", "N", "N", "B", "B", "B", "B", "B", "B", "B", "B", "N", "N", "N", "N", "N", "N", "N", "N", "B", "B", "B", "B", "B", "B", "B", "B", "N", "N", "N", "N", "N", "N", "N", "N", "B", "B", "B", "B", "B", "B", "B", "Lu", "N", "N", "N", "N", "N", "Lu", "Lu", "N", "Lu", "Lu", "Lu", "Lu", "Lu", "Lu", "Lu", "Lu", "Lu", "Lu", "Lu", "Lu", "Lu", "Lu", "Lu", "Lu", "Lu", "Lu"], "cartesian_positions_angstrom": [[0.001, -0.177, -12.44], [-0.008, 6.558, -12.282], [0.009, 3.178, -12.242], [2.58, 3.894, -10.245], [2.562, 7.18, -9.88], [2.572, 0.72, -9.781], [0.011, 9.031, -9.348], [0.067, 5.754, -8.944], [2.349, 5.277, -8.72], [2.732, 2.57, -8.548], [5.083, 2.24, -8.204], [3.871, 7.591, -8.17], [1.244, 7.636, -8.158], [1.257, 0.177, -8.137], [3.875, 0.144, -8.13], [2.856, 5.161, -7.3], [2.558, 7.669, -7.294], [2.561, 0.064, -7.277], [5.106, 7.664, -7.236], [0.009, 0.013, -7.171], [2.595, 2.576, -7.146], [4.652, 5.081, -6.837], [2.562, 8.967, -6.373], [2.556, 3.842, -6.362], [2.568, 6.403, -6.334], [0.005, 8.923, -6.322], [2.564, 1.314, -6.313], [0.022, 6.381, -6.302], [-0.008, 3.848, -6.317], [0.003, 1.215, -6.254], [3.827, 8.949, -5.442], [1.293, 8.942, -5.442], [1.259, 3.843, -5.446], [1.302, 6.37, -5.426], [1.262, 1.286, -5.412], [3.858, 1.275, -5.403], [3.821, 3.794, -5.392], [3.794, 6.421, -5.386], [1.289, 7.662, -4.527], [1.281, 5.102, -4.516], [1.282, 2.57, -4.522], [3.834, 7.676, -4.511], [1.294, 10.214, -4.517], [3.814, 5.114, -4.505], [3.834, 2.55, -4.497], [3.827, 10.21, -4.509], [2.552, 7.67, -3.61], [2.555, -0.005, -3.613], [2.548, 2.554, -3.607], [2.546, 5.108, -3.603], [5.12, 7.67, -3.615], [5.118, -0.004, -3.618], [5.122, 2.558, -3.609], [5.107, 5.11, -3.61], [2.555, 8.942, -2.71], [2.555, 1.278, -2.71], [2.555, 3.832, -2.71], [2.555, 6.387, -2.71], [5.11, 8.942, -2.71], [5.11, 1.278, -2.71], [5.11, 3.832, -2.71], [5.11, 6.387, -2.71], [3.832, 6.387, -1.807], [3.832, 8.942, -1.807], [3.832, 1.278, -1.807], [3.832, 3.832, -1.807], [1.278, 6.387, -1.807], [1.278, 8.942, -1.807], [1.278, 1.278, -1.807], [1.278, 3.832, -1.807], [3.832, 7.665, -0.903], [3.832, 10.22, -0.903], [3.832, 2.555, -0.903], [3.832, 5.11, -0.903], [1.278, 7.665, -0.903], [1.278, 10.22, -0.903], [1.278, 2.555, -0.903], [1.278, 5.11, -0.903], [0.0, 5.11, 0.0], [0.0, 7.665, 0.0], [0.0, 0.0, 0.0], [0.0, 2.555, 0.0], [2.555, 5.11, 0.0], [2.555, 7.665, 0.0], [2.555, 0.0, 0.0], [2.555, 2.555, 0.0], [0.0, 6.387, 0.903], [0.0, 8.942, 0.903], [0.0, 1.278, 0.903], [0.0, 3.832, 0.903], [2.555, 6.387, 0.903], [2.555, 8.942, 0.903], [2.555, 1.278, 0.903], [2.555, 3.832, 0.903], [1.278, 3.832, 1.807], [1.278, 6.387, 1.807], [1.278, 8.942, 1.807], [1.278, 1.278, 1.807], [3.832, 3.832, 1.807], [3.832, 6.387, 1.807], [3.832, 8.942, 1.807], [3.832, 1.278, 1.807], [1.278, 5.11, 2.71], [1.278, 7.665, 2.71], [1.278, 10.22, 2.71], [1.278, 2.555, 2.71], [3.832, 5.11, 2.71], [3.832, 7.665, 2.71], [3.832, 10.22, 2.71], [3.832, 2.555, 2.71], [2.551, 2.538, 3.617], [2.556, 5.097, 3.6], [2.555, 7.679, 3.609], [2.549, 0.003, 3.624], [-0.002, 2.538, 3.609], [0.008, 5.098, 3.594], [0.003, 7.681, 3.607], [-0.003, -0.003, 3.634], [0.022, 6.393, 4.483], [0.009, 3.811, 4.492], [2.569, 6.385, 4.485], [2.565, 3.815, 4.506], [5.11, 8.93, 4.531], [5.088, 1.296, 4.539], [2.55, 8.95, 4.528], [2.538, 1.275, 4.541], [3.875, 6.362, 5.354], [1.287, 6.361, 5.373], [3.867, 3.824, 5.389], [1.268, 3.831, 5.398], [3.812, 8.974, 5.45], [1.288, 8.972, 5.463], [1.251, 1.26, 5.459], [3.793, 1.263, 5.469], [3.89, 5.108, 6.235], [1.282, 5.11, 6.243], [3.865, 7.632, 6.316], [1.17, 10.221, 6.327], [3.809, -0.002, 6.34], [1.336, 7.652, 6.356], [3.81, 2.603, 6.378], [1.273, 2.59, 6.421], [2.637, 7.244, 6.996], [2.614, 5.018, 7.036], [2.572, 3.103, 7.253], [5.015, 10.182, 7.241], [0.011, 5.135, 7.256], [0.002, 7.613, 7.3], [5.059, 2.584, 7.318], [2.352, 0.747, 7.961], [2.682, 6.247, 8.076], [5.082, 8.883, 8.147], [0.11, 6.365, 8.153], [5.062, 3.889, 8.161], [4.963, 1.251, 8.249], [1.706, 4.646, 9.19], [1.656, 7.884, 9.19], [2.422, 9.854, 9.891], [4.34, 2.758, 9.784], [4.62, 9.905, 9.966], [4.224, 6.188, 10.038], [2.051, 9.544, 12.026], [1.847, 2.704, 12.148], [1.81, 6.067, 12.28], [4.493, 7.833, 13.221], [4.531, 0.978, 13.406], [4.391, 4.351, 13.101], [1.942, 7.851, 15.306], [1.957, 0.998, 15.245], [1.896, 4.394, 15.197], [4.503, 9.553, 16.417], [4.479, 2.692, 16.381], [4.482, 6.094, 16.403], [1.94, 9.594, 18.329], [1.922, 2.739, 18.239], [1.931, 6.132, 18.458]]}}], "notes_on_the_results": {"notes": ["in cell 1 one or more of the contact's atoms have at least four N neighbours, as in their nitride, which the mixed layer's thickness can miss; the barrier is that of this reacted interface", "in cell 1 the two interfaces together hold much more N than the semiconductor's formula gives, as the search could add and remove atoms; a real contact with less N to draw on could have another barrier", "in its cell the two crystals have mixed, so the interface isn't abrupt: the barrier there is that of the mixed layer found, and not of the contact's own crystal and face, and the interface energy includes the heat of that reaction, as far as this thin cell and short search let it go", "the search could add or remove atoms at the chemical potentials given, as if from a reservoir, and the interface energy includes what that gained; had the two crystals been their only source, with pure elements left over, the same cells would give 1.98 J/m², or less if those elements reacted in turn", "the bulk lattices, and any relaxation that isn't's, with its printed forces, are from older builds, which hold a lanthanide's 4f shell in the core by other PAW files: pslibrary's, with an added f projector"]}, "run_times": ["structure search with the learned potential PET-MAD (176 atoms): 1,120 s on 16 vCPUs (AMD EPYC).", "r²SCAN relaxation in our DFT code (176 atoms): 1,295 s on 16 vCPUs (AMD EPYC).", "r²SCAN single point of a contact's cell in our DFT code (176 atoms): 356 s on 16 vCPUs (Intel Xeon).", "r²SCAN single point of the bulk semiconductor in our DFT code (2 atoms): 2 s on 16 vCPUs (AMD EPYC).", "r²SCAN single points of the bulk references in our DFT code, 3 runs (2 to 12 atoms): 3 to 9 s each on 8 vCPUs (AMD EPYC, Intel Xeon).", "r²SCAN single points of the bulk references in our DFT code (2 atoms): 7 s on 16 vCPUs (AMD EPYC)."]}